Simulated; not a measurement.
{"material": "monolayer GaS on Pb(111)", "family": "contacts to monolayer semiconductors", "design": {"channel": "GaS", "contact": "Pb", "face": null}, "system": "monolayer GaS on Pb(111)", "channel": "GaS", "contact": "Pb", "contact_structure": "fcc", "contact_face": "(111)", "method": "One unstrained sheet on a slab of the contact, relaxed in r²SCAN+rVV10 by our DFT code, with 0.1 eV of Gaussian smearing, from a structure that the learned potential PET-MAD had chosen and relaxed. The free sheet's HSE06 band edges, with spin–orbit shifts from r²SCAN in VASP, are placed by the electrostatic potential at the sheet's innermost atoms. The values are the cells' weighted mean.", "check_against_measurements": {"summary": "Against published spectra of 18 monolayers on clean conductors (such as those of Bruix et al.), hole barriers were 0.20 eV off (root mean square, and 0.64 at worst), and the change from one channel to another 0.13 eV off, while three monolayer transistors' electron barriers (Xing et al. and Liu et al.) were 0.16 to 0.63 eV under the calculated ones. The change from one contact to another is much less sure: in those spectra it was 0.23 eV off, no better than predicting no change (0.20), and in devices, mostly of thicker flakes that were calculated as one sheet, it was 0.34 eV off against 0.42, a gain that rests on one laboratory's series, with only 5 of 14 large calculated changes measured at half their size or more. One more measured contact gave no result, as its relaxation didn't settle. A later comparison, with one spectrum each of MoSSe, WSSe, PtTe₂, phosphorene, arsenene and PbI₂ (such as that of Sakano et al.), was worse: their hole barriers were 0.38 eV off (0.73 for phosphorene), and a change of channel 0.41 eV, against 0.73 for predicting none. Beyond those, only the dichalcogenides of Mo and W, PtSe₂, InSe and GaSe were compared. The other properties, the metallic compounds and most of the other contacts weren't.", "properties": {"electron barrier": {"bar": "missed, with an error of 0.23 eV in a change of contact in spectra, against 0.20 for predicting no change, though it met the bar in devices and, over all the spectra, for a change of channel", "least_change_taken_as_resolved": "0.45 eV"}, "hole barrier": {"bar": "missed, with an error of 0.23 eV in a change of contact in spectra, against 0.20 for predicting no change, though it met the bar in devices and, over all the spectra, for a change of channel", "least_change_taken_as_resolved": "0.45 eV"}}, "failed": {"a barrier's change between two contacts, against spectra": "an error in a change of 0.23 eV, against a bar of 0.40 and 0.20 for predicting no change, though it beat that against devices"}}, "limits": "This is an ideal, clean and static contact to an undoped sheet, unlike a metal that is evaporated straight onto one. The free sheet's edges are moved rigidly, which leaves out the contact's screening of the gap and the mixing of their states. Barriers read from transistors can be far lower. Only pure Fe, Co and Ni have spin, and no charge density wave is looked for, though a contact's free top layer can relax into one. The sheet can shift one thin slab's work function by up to about 0.3 eV.", "definitions": "The electron barrier is the sheet's conduction edge less the Fermi level, and the hole barrier the Fermi level less its valence edge. The spacing is between the two facing planes of atoms. The work of separation parts the two without letting either relax.", "free_sheet": {"structure": "GaSe type", "lattice_A": [3.576, 3.576], "ionisation_energy_eV": 6.808, "electron_affinity_eV": 3.534}, "values": {"electron_barrier_eV": 0.492, "hole_barrier_eV": 2.782, "work_function_of_slab_underside_eV": 3.887, "vacuum_level_change_on_adding_sheet_eV": 0.149, "rigid_work_of_separation_J_per_m2": 0.291, "spacing_between_outer_planes_A": 3.409}, "cells": [{"contact_thickness": "4 planes", "contact_strains": [0.0208, 0.0208], "area_A2": 11.07, "weight": 0.5, "values": {"electron_barrier_eV": 0.594, "hole_barrier_eV": 2.68, "work_function_of_slab_underside_eV": 4.052, "vacuum_level_change_on_adding_sheet_eV": 0.084, "rigid_work_of_separation_J_per_m2": 0.266, "spacing_between_outer_planes_A": 3.502}, "largest_force_eV_per_A": 0.003, "structure_from_learned_potential": {"cell_A": [[3.576, 0.0, 0.0], [-1.788, 3.097, 0.0], [0.0, 0.0, 30.305]], "symbols": ["Ga", "Ga", "S", "S", "Pb", "Pb", "Pb", "Pb"], "positions_A": [[0.104, 1.941, 22.229], [0.108, 1.938, 19.776], [0.103, 4.007, 23.305], [0.107, 4.004, 18.675], [0.0, -0.009, 15.404], [0.0, 2.065, 12.721], [1.788, 1.032, 9.67], [0.0, 0.0, 7.0]]}, "structure_after_dft": {"cell_A": [[3.576, 0.0, 0.0], [-1.788, 3.097, 0.0], [0.0, 0.0, 30.305]], "symbols": ["Ga", "Ga", "S", "S", "Pb", "Pb", "Pb", "Pb"], "positions_A": [[0.11, 1.949, 22.295], [0.11, 1.95, 19.859], [0.11, 4.014, 23.37], [0.11, 4.014, 18.778], [0.001, -0.0, 15.276], [0.0, 2.065, 12.566], [1.788, 1.032, 9.697], [0.0, 0.0, 6.988]]}}, {"contact_thickness": "5 planes", "contact_strains": [0.0208, 0.0208], "area_A2": 11.07, "weight": 0.5, "values": {"electron_barrier_eV": 0.39, "hole_barrier_eV": 2.884, "work_function_of_slab_underside_eV": 3.722, "vacuum_level_change_on_adding_sheet_eV": 0.213, "rigid_work_of_separation_J_per_m2": 0.316, "spacing_between_outer_planes_A": 3.315}, "largest_force_eV_per_A": 0.011, "structure_from_learned_potential": {"cell_A": [[3.576, 0.0, 0.0], [-1.788, 3.097, 0.0], [0.0, 0.0, 33.13]], "symbols": ["Ga", "Ga", "S", "S", "Pb", "Pb", "Pb", "Pb", "Pb"], "positions_A": [[0.783, 1.598, 25.052], [0.78, 1.599, 22.598], [0.782, 3.663, 26.13], [0.78, 3.664, 21.496], [-0.012, 0.006, 18.185], [0.0, 2.065, 15.462], [1.788, 1.032, 12.604], [0.0, 0.0, 9.692], [0.0, 2.065, 7.0]]}, "structure_after_dft": {"cell_A": [[3.576, 0.0, 0.0], [-1.788, 3.097, 0.0], [0.0, 0.0, 33.13]], "symbols": ["Ga", "Ga", "S", "S", "Pb", "Pb", "Pb", "Pb", "Pb"], "positions_A": [[0.389, 1.915, 24.985], [0.385, 1.917, 22.551], [0.388, 3.98, 26.06], [0.384, 3.982, 21.466], [0.012, -0.004, 18.151], [0.0, 2.065, 15.498], [1.788, 1.032, 12.681], [0.0, 0.0, 9.824], [0.0, 2.065, 7.181]]}}], "run_times": ["starting structure from the learned potential PET-MAD, 2 runs (8 to 9 atoms): 19 s each on 16 vCPUs (AMD EPYC).", "r²SCAN+rVV10 relaxation in our DFT code, 2 runs (8 to 9 atoms): 29 to 108 s each on 16 vCPUs (AMD EPYC, Intel Xeon).", "r²SCAN+rVV10 single point in our DFT code, 2 runs (8 to 9 atoms): 19 s each on 16 vCPUs (AMD EPYC, Intel Xeon).", "r²SCAN+rVV10 single points on the whole and its two parts in our DFT code, 2 runs (8 to 9 atoms): 24 to 52 s each on 16 vCPUs (AMD EPYC, Intel Xeon)."]}